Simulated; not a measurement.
{"film": "amorphous In–Ga–Zn oxide (In:Ga:Zn = 1:2:1)", "defect": "a doubly ionised oxygen vacancy", "series": "Oxygen vacancies in whole cells of amorphous In–Ga–Zn oxides, from film to film", "method": "Plane-wave PAW DFT in our DFT code, at the one k-point (¼, ¼, ¼) and at the film's own fixed lattice. r²SCAN found the structures, with the middle of a smooth cutoff at 330 eV in the searches and then at 540 eV. HSE06, DD-PBE0 and HISS are single points at those structures, at 510 eV. DD-PBE0 has 1/ε∞ = 0.287 of exact exchange, by the film's calculated ε∞, and HISS is a double range-separated hybrid. An even number of electrons was relaxed without spin, and then tested for a lower magnetic state in r²SCAN, but not in the hybrids. \"HSE06, relaxed\" has each structure converged again in HSE06. The search alone was at the k-point (½, ½, ½). A site is named by the metals about its O in the perfect film. A vacancy's site is the O's place that is left over when all O are matched to those by the least movement. The vacancy was relaxed at every O, and again with each near O halfway into it. Further starts came from a learned potential, which relaxed nine hard shakes at every O, and annealed the 16 lowest sites for 16 ps at up to 900 K. The neutral vacancy was relaxed at every O and about the lowest ionised forms, with metals drawn together, but had no anneal of its own, which may raise the level. A neutral form counts only if it keeps its electrons, though one that gives them to the conduction band may lie lower. A minimum or a hop wasn't kept if its atoms that move over 0.5 Å (16 or more, for a neutral form) form a chain across the cell, and so join their own images. A glass can relax for good when it's disturbed. So at low or limiting minima the defect was undone and the film relaxed, and any gain of over 0.05 eV was added back there, and at each minimum that is nearer to that film than to the first. That test can miss a gain, so a low site may still owe some of its depth to one. It can also find a gain that a form hadn't taken, which puts that form too high. A vacancy's O was put back in its own place and in other holes, 24 of them for the lowest sites. A minimum's chain across the cell was counted from the first film. But once the search had ended, up to two refused minima of charge +2 were tested further, if they lay over 0.05 eV under the lowest and had no chain as counted from a film that had relaxed for good. Each was kept if it stayed that low after more tests for a gain, and also after allowing for its change against plain vacancies in a cell four times as large. A gain that those tests found was also added back at any kept minimum that is nearer to its film than to every earlier one. The table's energies are r²SCAN single points at 540 eV on the search's structures. An O's lowest minimum may also be one that the search for hops came upon, and the low sites were searched hardest. The cell's lowest were relaxed again at 540 eV. A linear fit of ours, of the hybrids' energies to interatomic distances, then picked any further minima of charge +2 that a hybrid might put under the lowest, and up to three of those were converged too. One was passed over if it lay in another relaxed film, or if its own or a neighbour's undoing showed a gain in r²SCAN, or by that fit one of over half its depth in a hybrid. No value is the fit's. A formation energy has the Fermi level at the same method's conduction edge, with the atoms at rest, counts O from ½O₂ and H from ½H₂, and has Kumagai and Oba's correction for a charge's images, as the mean over the cell's converged structures at that charge. The level is the Fermi level at which the lowest forms that were found at the two charges tie, wherever they lie in the cell. It's counted from that edge, so one in the gap is negative. Lengths, charges and harmonic wavenumbers are r²SCAN's. In, Ga and Zn count as bonded to O within 2.65, 2.35 and 2.5 Å, and to H within 2.45, 2.2 and 2.25. A bond to O is broken or made if it passes that by 0.15 Å on both sides.", "film's_making": "The film is modelled by 8 cubic, periodic and stoichiometric cells of 171 atoms, with no surface and no hydrogen of their own. A learned potential cooled each from a melt, at 10 K/ps from 1,900 to 700 K, at no pressure. r²SCAN relaxed the cells to zero pressure, though a cube keeps a shear stress of about 1 GPa, and aged them: it put a vacancy (neutral, and +2) or a proton at each O, or a hydride beside each metal atom, relaxed, undid that and relaxed again, and kept any form that was over 0.04 eV lower with no O–O or metal–metal bond. A wider search can still find lower ones. A sputtered or ALD film isn't made so, and its structure may differ.", "known_errors": "In six cells of different compositions, r²SCAN's search for the ionised vacancy went on with more starts at every O, about 65% more hops and a longer anneal at 1,000 K, which lowered the lowest site in two, by 0.05 and 0.15 eV (2 and 10% of the long-range barrier). None of those cells was of lowered density. A minimum that is nearer to several relaxed films than to the first takes the greatest of their gains, which may be too much. At the search's own sites every method takes r²SCAN's gain, which the lowest has in about a third of the cells. Some of a site's depth in a hybrid may be a gain of the film's that r²SCAN lacks. The remaining tests were of defects at single sites in such films. Forms in five compositions were relaxed again in cells eight times as large, in r²SCAN at the lower cutoff and with no new search. Some bare vacancies then gave their electrons to the band, and fell by 0.4 to 1.5 eV (30% of r²SCAN's gap or more), so the small cell can hold forms that a film wouldn't. They were all three neutral ones whose filled level lay within 0.3 eV of the conduction edge, three of 13 from there to 0.7, and seven of nine at +1 within 0.6, but none of 13 deeper forms. With electrons kept at the defect, 39 levels moved by 0.05 eV (root mean square; 4% of that gap), and 81 formation energies by 0.06, but 20 others, in which more than five atoms move over 0.5 Å, by 0.18 (15%). At the same structures, 16 r²SCAN levels differed in VASP by 0.04 eV, and 40 formation energies by 0.07 (root mean squares; 3 and 5% of the gap). From each method's conduction edge, 29 levels lay on average 0.57 eV higher in r²SCAN than in the RPA with G₀W₀'s edge, and 0.40 higher in HSE06 (19 and 14% of G₀W₀'s gap). DD-PBE0's and HISS's differed from the RPA's by 2 and 5% of it (root mean squares), though their gaps are 17% wider.", "lab_check": "We found no measured thermodynamic level or formation energy of this defect in an amorphous film, so those and their trends with composition are unchecked. In crystalline ZnO, each method makes the vacancy deep, with no stable +1 charge, as is observed. Its filled level's depth there was 32% (1.0 eV) less than its absorption peak's energy in HSE06, which misses our bar of 0.8 eV, and 9 to 11% less in DD-PBE0 and HISS. With no bar set, 53 neutral vacancies' filled levels in amorphous InGaZnO₄ were compared with the mean optical depths of states in two sorts of transistor, which were put down to vacancies only by comparison with DFT. On average HSE06's were 17 and 31% too shallow, DD-PBE0's 36 and 13% too deep, and HISS's within 15%. HSE06's gap of amorphous InGaZnO₄ is 21% under measured ones, and DD-PBE0's and HISS's are 8 to 9% over.", "cell": {"name": "cell 1", "atoms": "In18 Ga36 Zn18 O99", "side_Å": 12.86, "film's_density_g/cm³": 5.66, "defects_per_cm³": "5e+20"}, "table_in_r²SCAN": {"columns": "the O that was taken out and its metals; after a plain relaxation, the O whose place is vacant, the furthest move of an atom in Å and the energy; and the energy of the lowest minimum that was found with the first O's place vacant. Energies are in eV, over the table's lowest.", "rows": ["72 Ga2Zn 72 0.6 0.00 0.00", "73 In2Ga2 73 0.9 0.84 0.84", "74 InGaZn 74 0.8 1.85 1.16", "75 InGa2 75 1.2 1.76 1.76", "76 In2Ga 76 0.5 1.03 1.03", "77 In2Ga 143 1.9 1.33 1.61", "78 GaZn3 78 1.1 0.84 0.84", "79 InGa2 110 1.6 2.14 none", "80 Ga4 80 0.7 2.64 2.25", "81 InGa2 81 0.8 1.32 1.24", "82 InGa2 82 1.1 2.29 2.12", "83 In3Ga 83 1.1 2.26 2.26", "84 In2GaZn 154 2.1 0.76 1.58", "85 InGaZn 85 1.4 1.48 1.43", "86 Ga2Zn 86 1.5 2.13 2.13", "87 InGaZn 87 1.0 2.30 2.30", "88 InGa2Zn 72 1.9 0.00 1.88", "89 Ga2Zn 97 2.1 0.70 1.11", "90 InZn3 90 0.7 2.10 2.10", "91 InGa2 150 2.4 1.02 2.75", "92 In4 98 2.7 1.58 none", "93 Ga2Zn 93 0.9 1.38 0.71", "94 InGaZn 94 0.6 2.63 1.65", "95 InGa2Zn 95 1.0 0.82 0.56", "96 Ga3 96 2.1 1.18 1.18", "97 Ga2Zn 97 0.9 0.70 0.50", "98 In3Zn 98 0.9 1.58 1.58", "99 Ga2Zn 99 1.0 3.20 3.20", "100 GaZn2 100 0.9 2.07 2.07", "101 In2Ga2 101 1.1 3.09 3.09", "102 In3 102 1.1 1.77 1.46", "103 In2Ga 103 0.8 1.52 1.52", "104 In2Zn 98 2.1 1.58 2.24", "105 InGa2Zn 105 0.6 1.03 0.90", "106 In2Ga 106 2.1 1.61 1.60", "107 GaZn3 107 0.8 0.42 0.42", "108 In2GaZn 108 1.2 1.09 1.05", "109 In2Ga2 154 1.5 1.01 none", "110 In2Ga 110 1.0 2.06 1.94", "111 InGa2 111 0.8 2.46 2.46", "112 In2Zn2 112 0.8 2.81 2.81", "113 InGa2 113 1.2 2.40 2.40", "114 In2GaZn 114 1.2 2.17 2.17", "115 Ga3 115 0.7 3.89 3.89", "116 Ga3 72 2.5 0.00 0.40", "117 InGa2 117 1.0 1.68 1.68", "118 InGa2Zn 118 1.0 1.87 1.87", "119 InGaZn2 119 0.6 3.27 3.06", "120 InGa3 120 0.9 1.68 1.63", "121 InGa2 121 1.1 1.85 1.73", "122 Ga2Zn 122 1.3 1.58 1.58", "123 GaZn3 123 1.0 1.25 1.15", "124 InZn2 124 0.7 1.94 1.58", "125 Ga3Zn 125 0.8 2.39 2.08", "126 InGa2 126 0.9 2.35 1.91", "127 In2Ga 127 0.8 1.63 1.45", "128 Ga2Zn 128 0.5 2.73 2.73", "129 InGa2 129 1.1 3.03 3.03", "130 Ga3Zn 130 1.1 0.64 0.51", "131 InGa2Zn 131 1.1 1.41 1.41", "132 InGa2Zn 132 1.3 1.72 1.57", "133 InGaZn 133 1.2 2.70 2.70", "134 InGa2Zn 134 0.8 1.07 1.07", "135 In2Ga2 135 1.1 1.54 1.54", "136 Ga3 136 1.4 1.24 1.12", "137 Ga2Zn2 137 0.7 1.99 1.90", "138 Ga3 105 2.6 1.03 1.84", "139 Ga3 139 0.9 0.37 0.37", "140 Ga3 75 1.6 2.70 2.20", "141 InGaZn 141 0.6 3.08 3.08", "142 InGa2 142 1.3 1.50 1.08", "143 Ga3Zn 143 2.1 0.86 0.73", "144 InGaZn 144 1.2 0.84 0.84", "145 InGaZn2 145 0.6 1.90 1.46", "146 GaZn2 146 1.6 2.00 2.00", "147 Ga2Zn 130 1.7 0.64 0.95", "148 InGaZn2 148 1.6 1.54 1.54", "149 InGaZn 149 0.9 1.07 0.56", "150 InGaZn 150 0.9 1.02 0.73", "151 Ga2Zn2 151 0.8 1.02 0.95", "152 InGaZn2 152 0.7 2.40 1.65", "153 In2Ga 153 0.9 1.86 1.83", "154 InGa3 154 0.8 0.76 0.76", "155 Ga2Zn 155 1.3 2.54 2.54", "156 InGa2 156 1.0 3.94 3.94", "157 Ga3 157 1.1 1.33 1.33", "158 InGaZn2 158 1.5 2.78 2.57", "159 InGa2Zn 159 1.0 0.71 0.55", "160 Ga2Zn2 160 1.0 1.49 1.49", "161 Ga2Zn 161 0.6 2.28 1.34", "162 In3Ga 162 0.6 2.17 2.03", "163 InGa3 163 1.0 1.20 1.08", "164 InGaZn 164 1.5 1.64 1.64", "165 InGaZn2 165 1.0 1.99 1.79", "166 InGa2 166 0.8 2.91 2.91", "167 InGa2Zn 130 2.0 0.64 1.05", "168 In2Ga 142 1.9 1.50 2.18", "169 InGaZn2 169 0.7 3.16 2.37", "170 In3 170 0.6 2.06 2.06"], "after_a_plain_relaxation": {"mean_eV": 1.71, "standard_deviation_eV": 0.82, "mean_by_metals_eV": {"GaZn3": "0.84 at 3 sites", "InGa2Zn": "1.03 at 9 sites", "InGa3": "1.21 at 3 sites", "Ga3Zn": "1.29 at 3 sites", "In2GaZn": "1.34 at 3 sites", "Ga3": "1.47 at 8 sites", "Ga2Zn2": "1.50 at 3 sites", "In2Ga": "1.57 at 8 sites", "In2Ga2": "1.62 at 4 sites", "Ga2Zn": "1.62 at 11 sites", "InGaZn": "1.86 at 10 sites", "InGa2": "2.19 at 14 sites", "InGaZn2": "2.44 at 7 sites"}}}, "cell's_gap_eV": {"r²SCAN": 1.49, "HSE06": 2.67, "DD-PBE0": 3.74, "HISS": 3.58, "HSE06, relaxed": 2.74}, "lowest_at_charge_+2": [{"site": "O 72 (Ga2Zn)", "its_metals_in_the_perfect_film_(and_how_many_O_each_has)": "Ga at 1.87 Å (5 O), Ga at 1.88 Å (5 O), Zn at 2.01 Å (5 O)", "film's_change": {"furthest_move": "O by 0.61 Å", "move_over_0.5_Å": "1 O", "bonds_broken": "1 In–O"}, "atoms_within_3.5_Å_xyz": "O 0.56 1.73 -0.50; Zn 1.91 0.38 -1.11; Ga -1.30 1.65 -0.83; Ga 0.17 -2.11 0.95; O 1.63 -1.68 -0.15; O -0.19 -0.90 2.33; O -1.39 0.60 -2.32; O -1.49 -2.47 0.18; Ga 0.20 0.83 2.90; O -2.84 1.16 0.04; Ga 1.32 2.83 0.85; O 1.68 1.70 2.24; O -1.29 1.83 2.46; O 1.92 -0.64 -2.78", "formation_energy_eV": {"r²SCAN": 2.22, "HSE06": 2.39, "DD-PBE0": 3.3, "HISS": 3.29, "HSE06, relaxed": 2.45}}, {"site": "O 72 (Ga2Zn)", "its_metals_in_the_perfect_film_(and_how_many_O_each_has)": "Ga at 1.87 Å (5 O), Ga at 1.88 Å (5 O), Zn at 2.01 Å (5 O)", "film's_change": {"furthest_move": "O by 0.68 Å", "move_over_0.5_Å": "1 O", "bonds_broken": "1 In–O and 1 Ga–O"}, "atoms_within_3.5_Å_xyz": "O 0.56 1.68 -0.46; Zn 1.92 0.35 -1.10; Ga -1.28 1.65 -0.85; Ga 0.18 -2.11 0.95; O 1.65 -1.66 -0.16; O -0.18 -0.90 2.33; O -1.37 0.59 -2.34; O -1.48 -2.45 0.18; O -2.82 1.18 0.05; Ga 0.21 0.82 2.96; Ga 1.32 2.80 0.86; O 1.67 1.71 2.29; O -1.29 1.82 2.53; O 1.91 -0.65 -2.79", "formation_energy_eV": {"r²SCAN": 2.22, "HSE06": 2.4, "DD-PBE0": 3.32, "HISS": 3.33, "HSE06, relaxed": 2.45}, "notes": ["Converging it again in HSE06 moved an atom by 0.4 Å, to the same structure as another site, so the two count once in relaxed HSE06."]}], "lowest_at_charge_0,_from_219_starts": [{"site": "O 76 (In2Ga)", "trapped_electrons": {"of_the_highest_filled_level": "In with 3 O has 24% (and gains 0.78 e), Ga with 4 O has 13% (and gains 0.33 e)", "closest_of_those_metals": "In–Ga at 2.52 Å, against 2.83 in the perfect film"}, "film's_change": {"furthest_move": "Zn by 0.56 Å", "move_over_0.5_Å": "1 Zn", "bonds_broken": "1 In–O and 1 Zn–O", "bonds_made": "1 Zn–O"}, "atoms_within_3.5_Å_xyz": "In -0.91 -1.38 0.63; Ga 0.98 -1.29 -1.04; In -0.91 1.46 -1.70; O 0.24 -0.09 -2.41; O 2.46 -0.24 -0.67; O -2.39 -0.01 1.45; O 0.98 2.47 -1.02; O -2.51 0.01 -1.48; Ga 2.52 1.58 -0.42; O 1.55 -2.70 0.22; Ga -2.16 1.85 1.38; O -1.92 2.54 -0.31; O 0.19 -0.14 3.37; O -2.13 -2.58 -0.90", "formation_energy_eV": {"r²SCAN": 2.99, "HSE06": 2.7, "DD-PBE0": 2.75, "HISS": 3.0, "HSE06, relaxed": 2.69}}, {"site": "O 102 (In3)", "trapped_electrons": {"of_the_highest_filled_level": "In with 4 O has 20% (and gains 0.61 e), In with 4 O has 17% (and gains 0.49 e)", "closest_of_those_metals": "In–In at 2.82 Å, against 3.32 in the perfect film"}, "film's_change": {"furthest_move": "In by 0.90 Å", "move_over_0.5_Å": "2 In, 3 O and 1 Zn", "bonds_broken": "1 In–O, 2 Ga–O and 1 Zn–O", "bonds_made": "2 In–O, 1 Ga–O and 2 Zn–O"}, "atoms_within_3.5_Å_xyz": "In -1.67 0.76 0.19; In -0.16 -0.61 -1.76; O 2.31 -0.85 -0.14; O -2.29 -1.05 1.19; In 1.60 -1.79 1.63; O 0.38 1.78 -2.29; O 0.16 -0.72 2.86; O -1.63 1.60 2.14; O -2.38 -1.44 -1.73; Ga -0.17 1.07 3.13; O 1.02 -2.39 -2.07; O -1.66 3.03 -0.27; O 0.04 -3.16 1.48", "formation_energy_eV": {"r²SCAN": 3.24, "HSE06": 2.97, "DD-PBE0": 3.03, "HISS": 3.3, "HSE06, relaxed": 2.97}}], "level_(+2/0)_from_the_conduction_edge_eV": {"r²SCAN": 0.39, "HSE06": 0.16, "DD-PBE0": -0.27, "HISS": -0.14, "HSE06, relaxed": 0.12}, "methods_agree_on_its_sign": false, "notes": ["The defect was undone at 39 minima of charge +2, and the film gained under 0.05 eV at each.", "At 540 eV, 1 of the search's low minima became the same structure as another, which is counted once."], "run_times": ["rough r²SCAN relaxations of a search, in our DFT code, 96 runs (170 to 171 atoms): 59 to 690 s each on 8 vCPUs (AMD EPYC).", "relaxations with a learned potential, and not DFT, 2 runs (170 atoms): 99 to 109 s each on one shared H100.", "anneals by molecular dynamics, and relaxations with a learned potential, and not DFT, 2 runs (170 atoms): 369 to 402 s each on one shared H100.", "r²SCAN single points at the search's sites, with the search for lower states, in our DFT code, 6 runs (170 atoms): 79 to 99 s each on one H200.", "rough r²SCAN relaxations of a search, in our DFT code, 28 runs (170 atoms): 26 to 59 s each on one H200.", "r²SCAN relaxation and single point, in our DFT code, 10 runs (170 to 171 atoms): 12 to 21 s each on one H200.", "single points in HSE06, DD-PBE0, HISS, with the search for lower states, in our DFT code, 18 runs (170 to 171 atoms): 37 to 55 s each on one H200.", "HSE06 relaxation and single point, in our DFT code, 10 runs (170 to 171 atoms): 20 to 31 s each on one H200.", "single points in r²SCAN, HSE06, DD-PBE0, HISS, with the search for lower states, in our DFT code (171 atoms): 133 s on one H200.", "single points in HSE06, with the search for lower states, in our DFT code (171 atoms): 36 s on one H200.", "the whole cell's rough r²SCAN force constants, by finite differences, in our DFT code, 15 runs (170 atoms): 121 to 170 s each on one H200.", "r²SCAN saddle search and single point, in our DFT code, 8 runs (170 atoms): 14 to 19 s each on one H200.", "HSE06 saddle search and single point, in our DFT code, 8 runs (170 atoms): 26 to 39 s each on one H200.", "the molecule O₂ in each method, in our DFT code (2 atoms): 88 s on one H200."]}